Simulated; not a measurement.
{"formula": "Mg4Pt5Sn6", "space_group": "R3m", "property": "relaxed structure and formation energy", "method": {"name": "r²SCAN", "program": "our DFT code", "known_error": "On alloys and other crystals with few anions or none in our tests, it missed measured formation enthalpies by 0.05 eV per atom and volumes by 1.5% on average. Its competing phases and elements may have used any of our builds. Put on one zero, their energies agreed within 0.13 meV per atom in nine of ten, but about one magnetic run in fifty ended in another state."}, "notes": ["A learned potential took the relaxation's first steps, and DFT finished it. No distortion of lower symmetry was looked for, except any that an order of spins or orbitals brings, so the crystal may be unstable against one.", "The values with spin–orbit coupling rest on a further run, with no atom moved. All the others leave it out. In our tests on six compounds, our DFT code and VASP differed by 0.01 eV per atom on average in the coupling's effect on the formation energy.", "The hull is built from a list of measured and predicted phases of these elements, in the same method. Most of those were relaxed by a learned potential and then loosely by DFT, which in a few left the potential's cell as it was.", "In our tests the cohesive energies of 22 transition metals missed by 0.4 eV per atom on average, and a compound carries its elements' errors in proportion.", "The states at the Fermi level are averaged over about 0.1 eV.", "A label such as Mg1 counts that element's sites, in the structure's order.", "The formation energy is relative to hcp Mg, fcc Pt and grey Sn.", "Our list of phases has no other structure of this formula, so none was compared.", "The relaxed crystal is itself among the listed phases, one from the Materials Project.", "r²SCAN puts grey tin, the reference for Sn, about 0.1 eV per atom too far below white tin, the metal (against the real difference in Mehl et al., arXiv:2010.07168). So a metal's formation energy can be about 0.1 eV too high for each Sn atom, as our fit to measured intermetallics also finds, with a wide scatter. That changes its energy above the hull only where elemental Sn is a competing phase."], "structure": {"cell": {"a": 4.471, "c": 54.915}, "sites": [["Mg", "3a", 0, 0, 0], ["Mg", "3a", 0, 0, 0.1974], ["Mg", "3a", 0, 0, 0.3984], ["Mg", "3a", 0, 0, 0.7978], ["Pt", "3a", 0, 0, 0.049], ["Pt", "3a", 0, 0, 0.2491], ["Pt", "3a", 0, 0, 0.448], ["Pt", "3a", 0, 0, 0.6491], ["Pt", "3a", 0, 0, 0.8473], ["Sn", "3a", 0, 0, 0.0986], ["Sn", "3a", 0, 0, 0.3015], ["Sn", "3a", 0, 0, 0.4976], ["Sn", "3a", 0, 0, 0.599], ["Sn", "3a", 0, 0, 0.699], ["Sn", "3a", 0, 0, 0.8963]], "relaxed_in": "r²SCAN", "before_relaxation": {"source": "a calculated one from the Materials Project", "space_group": "R3m", "cell": {"a": 4.517, "c": 55.618}, "sites": [["Mg", "3a", 0, 0, 0], ["Mg", "3a", 0, 0, 0.1989], ["Mg", "3a", 0, 0, 0.3991], ["Mg", "3a", 0, 0, 0.7992], ["Pt", "3a", 0, 0, 0.0493], ["Pt", "3a", 0, 0, 0.2496], ["Pt", "3a", 0, 0, 0.4491], ["Pt", "3a", 0, 0, 0.6494], ["Pt", "3a", 0, 0, 0.8486], ["Sn", "3a", 0, 0, 0.0991], ["Sn", "3a", 0, 0, 0.3011], ["Sn", "3a", 0, 0, 0.4988], ["Sn", "3a", 0, 0, 0.5994], ["Sn", "3a", 0, 0, 0.6989], ["Sn", "3a", 0, 0, 0.8973]]}}, "values": {"formation_energy_eV_per_atom": -0.687, "energy_above_hull_meV_per_atom": 0, "cohesive_energy_eV_per_atom": 4.34, "band_gap_eV": 0.0, "states_at_fermi_level_per_eV_per_atom": 0.38, "unenhanced_sommerfeld_coefficient_mJ_per_K2_per_mol_of_atoms": 0.89, "density_g_per_cm3": 9.35, "volume_Å3_per_atom": 21.13, "magnetic_order": "none", "formation_energy_with_spin_orbit_eV_per_atom": -0.667, "band_gap_with_spin_orbit_eV": 0.0, "states_at_fermi_level_with_spin_orbit_per_eV_per_atom": 0.39, "dimensions_of_bonding": 3, "is_polar": true, "nearest_neighbours_Å": {"Mg–Pt": 2.69, "Pt–Sn": 2.69}, "neighbours": {"Mg1, Mg3 and Mg4": "4 Pt at 2.69 to 2.76 Å and 6 Sn at 3.12 to 3.17 Å", "Mg2": "4 Pt (3 at 2.74 and 1 at 2.84 Å) and 6 Sn (3 at 3.13 and 3 at 3.16 Å)", "Pt1, Pt3 and Pt5": "4 Mg at 2.69 to 2.74 Å and 4 Sn at 2.69 to 2.74 Å", "Pt2": "7 Sn (3 at 2.74, 3 at 2.79 and 1 at 2.87 Å) and 1 Mg at 2.84 Å", "Pt4": "5 Sn (3 at 2.70, 1 at 2.74 and 1 at 2.75 Å) and 3 Mg at 2.76 Å", "Sn1, Sn3 and Sn5": "4 Pt at 2.72 to 2.74 Å and 6 Mg at 3.13 to 3.17 Å", "Sn2": "4 Pt (3 at 2.70 and 1 at 2.87 Å), 3 Mg at 3.12 Å and 3 Sn at 3.24 Å", "Sn4": "4 Pt (3 at 2.74 and 1 at 2.75 Å) and 6 Sn (3 at 3.24 and 3 at 3.25 Å)", "Sn6": "4 Pt (1 at 2.69 and 3 at 2.79 Å), 3 Mg at 3.13 Å and 3 Sn at 3.25 Å"}, "lowest_mixture_of_other_formulas": [{"formula": "MgPtSn", "space_group": "F-43m", "share_of_atoms": 0.7, "formation_energy_eV_per_atom": -0.731, "structure_is_from": "OQMD"}, {"formula": "MgPt3Sn5", "space_group": "C2/c", "share_of_atoms": 0.3, "formation_energy_eV_per_atom": -0.571, "structure_is_by_analogy": true}], "energy_above_that_mixture_meV_per_atom": -4}, "notes_on_the_results": {"notes": ["No lower state came from starting with parallel or opposed spins."]}, "run_times": {"relaxation_and_ground_state": ["The learned potential PET-MAD, first guess at the structure, which DFT may not use (15 atoms): 20 s on 4 vCPUs (Intel Xeon).", "Our DFT code, r²SCAN single point, 11 runs (15 atoms): from 15 s (128 k-points, light settings) to 66 s (128 k-points, spin-polarised, light settings) on 4 vCPUs, summing to 8.5 min.", "Our DFT code, r²SCAN single point, 2 runs: 13 s (15 atoms, 361 k-points) and 46 s (30 atoms, 64 k-points, spin-polarised, light settings) on 16 vCPUs (AMD EPYC).", "Our DFT code, r²SCAN relaxation, 2 runs (15 atoms): 9 s (169 k-points, 5 steps) and 24 s (361 k-points, 4 steps) on 16 vCPUs (AMD EPYC).", "Our DFT code, r²SCAN single point with band energies (15 atoms, 169 k-points, bands at 88 k-points): 19 s on 16 vCPUs (AMD EPYC).", "Our DFT code, r²SCAN single point with density of states (15 atoms, 100 k-points, 800-point k-mesh for the density of states): 16 s on 16 vCPUs (AMD EPYC).", "Our DFT code, r²SCAN+SOC single point with density of states (15 atoms, 100 k-points, 800-point k-mesh for the density of states): 61 s on 16 vCPUs (AMD EPYC).", "Together these used 85 vCPU-minutes."]}}